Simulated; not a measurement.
{"formula": "BaScSe2F", "space_group": "P4/mmm", "property": "effective masses", "method": {"name": "r²SCAN without spin–orbit coupling or phonons, as the bare bands' conductivity masses, averaged over each edge's carriers at 300 K", "program": "The DFT code and BoltzTraP2 26.3.1", "known_error": "In our tests against HSE06 with spin–orbit coupling, r²SCAN's mean masses were 8% off for the electrons of 12 semiconductors and 13% off for the holes of nine, which were mostly too light."}, "notes": ["A carrier's mass is the harmonic mean over directions.", "The distance to the next band is the least at one k-point, among the states within 0.1 eV of the edge.", "The remaining notes are on the crystal's structure and ground state.", "The gap in r²SCAN is typically 20 to 30% too narrow, by our tests."], "values": {"electron_mass_mₑ": 0.39, "electron_masses_by_direction_mₑ": {"in the ab plane": 0.27, "along c": 3.0}, "electron_density_of_states_mass_mₑ": 0.57, "effective_density_of_conduction_states_at_300_K_per_cm3": 1.1e+19, "conduction_bottom_at": "Γ", "distance_to_the_next_conduction_band_eV": 0.7, "hole_mass_mₑ": 0.47, "hole_masses_by_direction_mₑ": {"in the ab plane": 0.34, "along c": 1.9}, "hole_density_of_states_mass_mₑ": 0.56, "effective_density_of_valence_states_at_300_K_per_cm3": 1.1e+19, "valence_top_at": "A", "distance_to_the_next_valence_band_eV": 1.29}, "structure": {"cell": {"a": 5.359, "c": 4.164}, "sites": [["Ba", "1a", 0, 0, 0], ["Sc", "1d", 0.5, 0.5, 0.5], ["Se", "2e", 0, 0.5, 0.5], ["F", "1c", 0.5, 0.5, 0]], "relaxed_in": "r²SCAN", "starting_structure": "a calculated one from the Alexandria database"}, "ground_state": {"method": "r²SCAN", "program": "dft", "energy_above_hull_meV_per_atom": 4, "magnetic_order": "none"}, "run_times": {"this_property": ["r²SCAN single point with band energies, 6 runs (5 atoms, 72 k-points): from 7 s (bands at 163 k-points) to 16 s (bands at 320 k-points) on 4 vCPUs (AMD EPYC), summing to 59 s.", "BoltzTraP2, band interpolation and Boltzmann transport (5 atoms, 4 bands, 478 irreducible k-points): 28 s on 4 vCPUs (AMD EPYC).", "Together these used 5.8 vCPU-minutes."]}}